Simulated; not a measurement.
{"reaction": "[Ta(C₅H₇O₂)(OH)₄] + C₅H₈O₂ ⇌ [TaO(C₅H₇O₂)₂(OH)] + 2 H₂O", "what": "Exchange of hydroxide, oxide or water for C₅H₈O₂, to give Ta(V) with 2 × acetylacetonate, at a net charge of 0", "ligand": {"name": "acetylacetonate", "as_a_neutral_molecule": "C₅H₈O₂", "SMILES_without_its_movable_protons,_and_with_its_donors_numbered": "CC(=[O:1])[CH-:3]C(C)=[O:2]"}, "about": "An equilibrium in water at 25 °C and infinite dilution, of the sort that decides what wet etches, cleans and polishes dissolve and keep in solution. A complex here has one central atom, and is given in its lowest form found, with whatever number of bound waters that has. Ions and ligands are crossed to fill series, so many of these species would really precipitate, polymerise or react further, or form too slowly to be seen, and none of that is considered.", "series": ["Exchange of hydroxide, oxide or water for C₅H₈O₂, to give M(V) with 2 × acetylacetonate, at a net charge of 0", "Exchange of hydroxide, oxide or water for L, with a charge of 0, to give Ta(V) with 2 × L, at a net charge of 0", "Exchange of hydroxide, oxide or water for C₅H₈O₂, to give Ta(V) with n × acetylacetonate, at a net charge of 0", "Exchange of hydroxide, oxide or water for C₅H₈O₂, to give Ta(V) with 2 × acetylacetonate, at a net charge of q"], "method": {"solvent": "There are two models of the water, both inside a continuum. The fuller one gives each solute 12 explicit outer waters, beyond any that are bound to its centre. The other has no outer waters. The continuum has no hydrogen bonds, and hydrates small or highly charged ions too weakly, so without outer waters a reaction that neutralises charge is often too favourable by many powers of ten.", "structures": "The learned potential OrbMol-v2, with a cheap continuum and corrections from DFT, searched the number of bound waters, the donors, the protons' places, the shape and the conformation. The lowest forms were then relaxed in B3LYP-D4 by PySCF, in C-PCM water with SMD's radii, with def2-SVP on H to F, def2-TZVP on heavier atoms (less the main groups' f functions), and diffuse functions on N, chalcogens and halogens. They were ranked by their free energy in ωB97M-V, the main method, less 8 kJ/mol for each bound water, which is our estimate of its gain from outer waters. The lowest was given outer waters, as were any close second and any likely form with one or two more bound waters, which may last only among outer ones. The lowest of those was then taken, by that method and the potential's vibrations, or by DFT's own where those were in doubt. It's used in every method. The model with no outer waters uses the form from which that cluster was begun, which needn't be its own lowest. Except under its clusters, a species is described below as it is with no outer waters.", "outer_waters": "The learned potential searched about 250 arrangements of the outer waters on that form, and B3LYP-D4 relaxed the whole of the likeliest cluster in which the solute keeps its protons and ligands. Its vibrations are from one-sided differences of DFT's forces, less the potential's estimate of their anharmonic error. A solute X has the chemical potential of X(H₂O)₁₂, less that of (H₂O)₁₂ at a twelfth of the liquid's concentration. One minimum so stands for the liquid's many arrangements. Bound waters may come off as it relaxes, which leaves more than 12 outer ones, and those further ones are subtracted at water's own chemical potential. The solute's conformation isn't searched again among the waters, so it may keep an inner hydrogen bond that they would really open. A free ligand, or an ion with only water's ligands, usually has the mean of two or three independent searches. Any CCSD(T) value with outer waters is ωB97M-V's, plus what CCSD(T) changes in the reaction without them, in which each proton is for this counted as H₃O⁺ less H₂O. There is none if a species has another form among the waters.", "free_energies": "All methods share the terms for nuclear motion: a rigid rotor with B3LYP-D4's unscaled harmonic vibrations, from differences of its forces, with Grimme's free-rotor entropy for modes under about 100 cm⁻¹. Small imaginary wavenumbers, which waters' nearly free turns often give, count as real. The terms include the spin's multiplicity and the symmetry number, which for a complex and its clusters is that of its donors on the nearest ideal polyhedron, halved if it's chiral and its ligand isn't. A linear complex has the whole molecule's, if that is larger. Other forms, conformers and orbital degeneracy aren't counted. Solutes are at 1 mol/L, and water is the pure liquid.", "stand_ins": "So it searched again, with a closed-shell element standing in for the centre, for the outer waters of [Ta(C₅H₇O₂)(OH)₄], and for the outer waters of [TaO(C₅H₇O₂)₂(OH)]. DFT relaxed both results with the real element, and the second was taken if it was clearly lower or a new form.", "open_forms": "Where one of the free ligand's lowest forms was closed by a hydrogen bond from an acidic OH, its open conformers were searched too, and the lowest was also given outer waters, unless it lay far higher.", "energies": "Final energies are single points by PySCF, in the def2-TZVPD basis with density fitting, in SMD's continuum of water at 25 °C, with SMD18's radii for Br and I and at least 2 Å for each metal. Elements past Kr have def2's scalar-relativistic core potentials, and there is no other relativity, no spin–orbit coupling and no counterpoise correction. The second continuum is C-PCM, with 1.2 times the van der Waals radii (1.32 Å for H, and at least 2.4 Å for metals) and no surface tensions. The values in a vacuum are on the same structures. There most ions with two or more negative charges don't bind their last electrons, which only the basis holds in.", "water": "With outer waters, a water molecule's chemical potential is the step from (H₂O)₁₂ to (H₂O)₁₃, by the means of about 16 searches of each. Without them, it's that of one molecule in the continuum, at 55.34 mol/L.", "properties": "Charges, spins and Wiberg's bond orders are of ωB97M-V's orbitals in SMD, in intrinsic atomic orbitals that are built on the free atoms' Hartree–Fock orbitals. The frontier levels are that calculation's too, where the lowest empty one is often a diffuse state, and the dipole is about the centre of mass.", "tests": "Of 464 species that were searched again with twice the starts, 13 came out over 14 kJ/mol lower with outer waters, which is 2.5 powers of ten in a constant, and 13 as much higher. The largest fall was 25 kJ/mol. Of 925 searches of outer waters on ions that had several, 1 ended over 25 kJ/mol above their middle one, or the lower of two. Such a stray is left out, but wouldn't be noticed in a complex with a ligand, which nearly always has only one. In 189 reactions with no outer waters, ωB97M-V/def2-QZVPPD was 2.9 kJ/mol from the main method on average (4.2% of their free energies' mean size). In 189 reactions with no outer waters, ωB97M-V by Psi4 was 0.9 kJ/mol from the main method on average (1.3% of their free energies' mean size).", "runs": "The runs below include those on rival forms, whose warnings needn't apply to the forms that are used."}, "results": [{"model": "with 12 outer waters", "equation": "[Ta(C₅H₇O₂)(OH)₄] + C₅H₈O₂ ⇌ [TaO(C₅H₇O₂)₂(OH)] + 2 H₂O", "known_error": "We found too few measured constants of this sort to check it. As a rough guide, this is the check of our binding constants. Against 553 binding constants that were measured, or follow from measured constants, ωB97M-V's values with 12 outer waters were 2.5 powers of ten off on average (50% of their mean size), with a mean error of +1.8.", "scatter": "Independent searches of one solute's outer waters scatter by about 6 kJ/mol, which here is a standard deviation of about 1.5 in the value.", "log₁₀ K of exchange": {"ωB97M-V": 1.0, "PBE0-D3(BJ)": 3.7, "r²SCAN-D4": 3.6}, "agreement": "The 3 methods agree in sign, and span 2.7, or 270% of ωB97M-V's value. They share the structures and the model of the water, whose errors aren't in that spread."}, {"model": "with no outer waters", "equation": "[Ta(C₅H₇O₂)(OH)₄] + C₅H₈O₂ ⇌ [TaO(C₅H₇O₂)₂(OH)] + 2 H₂O", "known_error": "We found too few measured constants of this sort to check it. As a rough guide, this is the check of our binding constants. Against 553 binding constants that were measured, or follow from measured constants, ωB97M-V's values with no outer waters were 9.3 powers of ten off on average (185% of their mean size), with a mean error of +9.3.", "log₁₀ K of exchange": {"ωB97M-V": 1.3, "PBE0-D3(BJ)": 2.9, "r²SCAN-D4": 2.9, "LC-ωPBE-D3(BJ)": 0.0}, "agreement": "The 4 methods agree in sign, and span 2.9, or 223% of ωB97M-V's value. They share the structures and the model of the water, whose errors aren't in that spread.", "in_another_continuum": {"ωB97M-V in C-PCM": 0.2}}], "free_energy's_parts_kJ_per_mol": {"ωB97M-V energy in a vacuum": 17.3, "ωB97M-V SMD solvation": -26.0, "B3LYP-D4 nuclear motion, with spin and symmetry": 1.4, "total with no outer waters": -7.2, "ωB97M-V change to the model with outer waters": 1.8, "total with 12 outer waters": -5.4}, "species": [{"species": "[Ta(C₅H₇O₂)(OH)₄]", "spin": "singlet", "coordination_number": 6, "shape": "octahedral", "opposite_each_other": ["OH and OH", "OH and carbonyl O of C₅H₇O₂", "OH and carbonyl O of C₅H₇O₂"], "bonds_to_the_centre": [{"donor": "carbonyl O of C₅H₇O₂", "B3LYP-D4_lengths_Å": [2.098, 2.143], "ωB97M-V_bond_orders": [0.49, 0.42]}, {"donor": "OH", "B3LYP-D4_lengths_Å": [1.926, 1.944, 1.954, 1.958], "ωB97M-V_bond_orders": [0.93, 0.89, 0.86, 0.84]}], "ωB97M-V_charges_e": {"Ta": 1.98, "C₅H₇O₂": -0.37, "OH, on average": -0.4}, "most_positive_proton": {"on": "O", "ωB97M-V_charge_e": 0.418, "B3LYP-D4_bond_length_Å": 0.968}, "ωB97M-V_levels_eV": {"highest filled": -9.179, "lowest empty": 0.212}, "ωB97M-V_dipole_D": 9.71, "ωB97M-V_SMD_solvation_energy_kJ_per_mol": -89.5, "B3LYP-D4_zero_point_energy_kJ_per_mol": 425.4, "symmetry_number": 2, "searched": {"relaxations by the learned potential": 660, "constitutions ranked by DFT": 66, "forms that DFT began to relax": 9}, "other_forms": [{"form": "[Ta(C₅H₇O₂)(OH)₄(H₂O)]", "spin": "singlet", "shape": "pentagonal bipyramidal", "donors": {"carbonyl O of C₅H₇O₂": 2, "OH": 4, "H₂O": 1}, "free_energy_above_it_with_no_outer_waters_kJ_per_mol": {"ωB97M-V": 34.5, "PBE0-D3(BJ)": 40.1, "r²SCAN-D4": 33.2, "LC-ωPBE-D3(BJ)": 40.8}}, {"form": "[TaO(C₅H₇O₂)(OH)₂]", "spin": "singlet", "shape": "square pyramidal", "donors": {"carbonyl O of C₅H₇O₂": 2, "O": 1, "OH": 2}, "free_energy_above_it_with_no_outer_waters_kJ_per_mol": {"ωB97M-V": 24.2, "PBE0-D3(BJ)": 17.5, "r²SCAN-D4": 26.5, "LC-ωPBE-D3(BJ)": 23.3}}], "its_clusters_with_outer_waters": [{"hydrogen_bonds_given_to_the_outer_waters": 3, "hydrogen_bonds_taken_from_them": 4, "ωB97M-V_charge_on_them_e": 0.01, "B3LYP-D4_bonds_to_the_centre_Å": {"carbonyl O of C₅H₇O₂": [2.098, 2.138], "OH": [1.92, 1.939, 1.954, 1.979]}, "ωB97M-V_chemical_potential_less_that_with_no_outer_waters_kJ_per_mol": -2.0}]}, {"species": "C₅H₈O₂", "spin": "singlet", "the_ligands'_movable_protons_are_on": {"C": 1}, "ωB97M-V_most_negative_donor's_charge_e": -0.54, "ωB97M-V_levels_eV": {"highest filled": -9.901, "lowest empty": 1.082}, "ωB97M-V_dipole_D": 7.4, "ωB97M-V_SMD_solvation_energy_kJ_per_mol": -44.2, "B3LYP-D4_zero_point_energy_kJ_per_mol": 316.0, "symmetry_number": 1, "searched": {"relaxations by the learned potential": 352, "constitutions ranked by DFT": 4, "forms that DFT began to relax": 10}, "other_forms": [{"form": "C₅H₈O₂", "spin": "singlet", "the_ligands'_movable_protons_are_on": {"carbonyl O": 1}, "conformation": "closed by a hydrogen bond from an acidic OH to another of its oxygens", "free_energy_above_it_with_no_outer_waters_kJ_per_mol": {"ωB97M-V": 3.9, "PBE0-D3(BJ)": -8.3, "r²SCAN-D4": -13.5, "LC-ωPBE-D3(BJ)": 9.0}}], "forms_compared_with_outer_waters": {"about": "Each is from its own search, and as DFT left it. Their free energies are by ωB97M-V and the learned potential's vibrations, and are unsure by about 10 kJ/mol. ", "forms": [{"form": "C₅H₈O₂", "spin": "singlet", "the_ligands'_movable_protons_are_on": {"C": 1}, "free_energy_kJ_per_mol": 0}, {"form": "C₅H₈O₂", "spin": "singlet", "the_ligands'_movable_protons_are_on": {"carbonyl O": 1}, "conformation": "closed by a hydrogen bond from an acidic OH to another of its oxygens", "free_energy_kJ_per_mol": 12}]}, "its_clusters_with_outer_waters": [{"hydrogen_bonds_given_to_the_outer_waters": 0, "hydrogen_bonds_taken_from_them": 3, "ωB97M-V_charge_on_them_e": -0.15, "ωB97M-V_chemical_potential_less_that_with_no_outer_waters_kJ_per_mol": 18.3}, {"hydrogen_bonds_given_to_the_outer_waters": 0, "hydrogen_bonds_taken_from_them": 4, "ωB97M-V_charge_on_them_e": -0.21, "ωB97M-V_chemical_potential_less_that_with_no_outer_waters_kJ_per_mol": 12.7}, {"hydrogen_bonds_given_to_the_outer_waters": 0, "hydrogen_bonds_taken_from_them": 4, "ωB97M-V_charge_on_them_e": -0.19, "ωB97M-V_chemical_potential_less_that_with_no_outer_waters_kJ_per_mol": 14.8}]}, {"species": "[TaO(C₅H₇O₂)₂(OH)]", "spin": "singlet", "coordination_number": 6, "shape": "distorted octahedral", "opposite_each_other": ["O and carbonyl O of C₅H₇O₂", "OH and carbonyl O of C₅H₇O₂", "carbonyl O of C₅H₇O₂ and carbonyl O of C₅H₇O₂"], "bonds_to_the_centre": [{"donor": "carbonyl O of C₅H₇O₂", "B3LYP-D4_lengths_Å": [2.034, 2.055, 2.11, 2.248], "ωB97M-V_bond_orders": [0.59, 0.55, 0.46, 0.3]}, {"donor": "O", "B3LYP-D4_lengths_Å": [1.775], "ωB97M-V_bond_orders": [1.7]}, {"donor": "OH", "B3LYP-D4_lengths_Å": [1.951], "ωB97M-V_bond_orders": [0.88]}], "ωB97M-V_charges_e": {"Ta": 1.89, "C₅H₇O₂, on average": -0.34, "O": -0.8, "OH": -0.41}, "most_positive_proton": {"on": "O", "ωB97M-V_charge_e": 0.408, "B3LYP-D4_bond_length_Å": 0.97}, "ωB97M-V_levels_eV": {"highest filled": -9.282, "lowest empty": 0.03}, "ωB97M-V_dipole_D": 14.07, "ωB97M-V_SMD_solvation_energy_kJ_per_mol": -98.1, "B3LYP-D4_zero_point_energy_kJ_per_mol": 627.9, "symmetry_number": 0.5, "searched": {"relaxations by the learned potential": 308, "constitutions ranked by DFT": 28, "forms that DFT began to relax": 9}, "other_forms": [{"form": "[Ta(C₅H₇O₂)₂(OH)₃]", "spin": "singlet", "shape": "capped octahedral", "donors": {"carbonyl O of C₅H₇O₂": 4, "OH": 3}, "free_energy_above_it_with_no_outer_waters_kJ_per_mol": {"ωB97M-V": 22.2, "PBE0-D3(BJ)": 27.8, "r²SCAN-D4": 18.0, "LC-ωPBE-D3(BJ)": 25.5}}, {"form": "[TaO(C₅H₇O₂)(C₅H₈O₂)(OH)₂]", "spin": "singlet", "shape": "octahedral", "donors": {"carbonyl O of C₅H₇O₂": 2, "carbonyl O of C₅H₈O₂": 1, "O": 1, "OH": 2}, "the_ligands'_movable_protons_are_on": {"carbonyl O": 1}, "free_energy_above_it_with_no_outer_waters_kJ_per_mol": {"ωB97M-V": 26.2, "PBE0-D3(BJ)": 27.2, "r²SCAN-D4": 25.8, "LC-ωPBE-D3(BJ)": 26.9}}], "B3LYP-D4_harmonic_wavenumbers_cm⁻¹": "19 40 46 65 69 87 111 114 122 149 156 164 170 172 195 205 219 223 242 256 258 265 278 370 415 431 442 455 551 556 569 570 575 649 668 671 674 682 821 826 872 961 967 969 973 1026 1026 1028 1029 1036 1036 1046 1054 1206 1209 1289 1311 1343 1349 1358 1359 1364 1378 1417 1418 1418 1420 1429 1432 1440 1447 1545 1561 1587 1617 3034 3036 3036 3037 3107 3110 3112 3112 3163 3164 3166 3166 3230 3235 3798", "B3LYP-D4_atoms_Å": "Ta 0.000 0.000 0.000; C 1.480 -0.606 4.080; C 0.448 -0.180 3.084; O 0.757 -0.425 1.840; C -0.739 0.421 3.478; C -1.784 0.779 2.586; C -3.054 1.373 3.119; O -1.706 0.614 1.329; H 1.665 -1.688 3.970; H 2.430 -0.092 3.860; H 1.172 -0.388 5.110; H -0.896 0.589 4.542; H -3.045 1.473 4.211; H -3.904 0.741 2.811; H -3.205 2.363 2.657; C -2.386 2.499 -2.720; C -1.416 2.260 -1.608; O -1.072 1.025 -1.423; C -0.913 3.311 -0.838; C 0.067 3.137 0.155; C 0.629 4.306 0.901; O 0.541 1.985 0.468; H -1.961 2.111 -3.660; H -2.627 3.563 -2.834; H -3.308 1.928 -2.522; H -1.255 4.321 -1.056; H 0.196 5.257 0.568; H 1.723 4.327 0.767; H 0.437 4.166 1.977; O 1.463 -0.419 -0.913; O -1.035 -1.625 -0.303; H -1.929 -1.708 0.062", "its_clusters_with_outer_waters": [{"hydrogen_bonds_given_to_the_outer_waters": 1, "hydrogen_bonds_taken_from_them": 5, "ωB97M-V_charge_on_them_e": -0.19, "B3LYP-D4_bonds_to_the_centre_Å": {"carbonyl O of C₅H₇O₂": [2.023, 2.059, 2.103, 2.218], "O": [1.798], "OH": [1.927]}, "ωB97M-V_chemical_potential_less_that_with_no_outer_waters_kJ_per_mol": -3.0}], "the_first_cluster's_B3LYP-D4_atoms_Å": "Ta 0.000 0.000 0.000; C 1.000 -0.041 4.258; C 0.138 0.327 3.094; O 0.546 -0.136 1.943; C -1.007 1.096 3.246; C -1.881 1.434 2.182; C -3.126 2.226 2.447; O -1.668 1.087 0.977; H 1.071 -1.139 4.325; H 2.021 0.337 4.085; H 0.612 0.362 5.201; H -1.265 1.435 4.248; H -3.249 2.474 3.508; H -3.997 1.648 2.097; H -3.093 3.152 1.850; C -1.715 2.130 -3.454; C -0.880 2.010 -2.222; O -0.799 0.816 -1.713; C -0.219 3.111 -1.680; C 0.638 3.027 -0.567; C 1.408 4.216 -0.090; O 0.815 1.937 0.084; H -1.271 1.510 -4.251; H -1.790 3.168 -3.798; H -2.720 1.724 -3.255; H -0.332 4.074 -2.175; H 1.187 5.115 -0.676; H 2.486 3.989 -0.152; H 1.176 4.393 0.973; O 1.486 -0.755 -0.675; O -1.216 -1.491 -0.111; H -2.202 -1.347 -0.048; O 2.043 0.290 -3.316; H 1.764 -0.039 -2.437; H 2.884 0.760 -3.127; O -1.484 -1.339 -3.550; H -1.145 -0.622 -2.981; H -1.180 -2.162 -3.097; O 3.236 -2.089 -4.125; H 4.165 -1.876 -3.887; H 2.763 -1.239 -3.957; O 5.731 -1.151 -3.205; H 6.529 -1.091 -3.751; H 5.435 -0.221 -3.051; O 4.548 1.227 -2.500; H 4.934 2.115 -2.476; H 4.387 0.962 -1.552; O 2.123 -3.135 -1.826; H 2.536 -2.856 -2.681; H 1.931 -2.279 -1.368; O -0.652 -3.473 -1.983; H -0.866 -2.871 -1.235; H 0.332 -3.466 -2.009; O 4.124 -4.172 -0.303; H 4.471 -4.960 -0.748; H 3.376 -3.859 -0.876; O 5.738 -1.928 -0.503; H 5.825 -1.752 -1.465; H 5.211 -2.760 -0.440; O 4.018 0.197 -0.071; H 3.114 -0.154 -0.245; H 4.613 -0.589 -0.140; O -3.812 -0.836 -0.078; H -3.964 -0.800 -1.058; H -3.620 0.079 0.185; O -4.094 -0.920 -2.799; H -3.172 -1.096 -3.120; H -4.333 -0.067 -3.191"}], "run_times": ["a search by a learned potential (OrbMol-v2, with a cheap continuum), with single points by B3LYP-D4 in C-PCM water in PySCF (29 atoms): 564 s on 16 vCPUs (AMD EPYC).", "relaxation of the likeliest forms by B3LYP-D4 in C-PCM water, in PySCF (26 atoms): 925 s on 8 vCPUs (AMD EPYC).", "a search by a learned potential (OrbMol-v2, with a cheap continuum), with single points and forces by B3LYP-D4 in C-PCM water in PySCF, 3 runs (29 to 41 atoms): 560 to 2,306 s each on 16 vCPUs (AMD EPYC).", "a search by a learned potential (OrbMol-v2, with a cheap continuum), with single points by B3LYP-D4 in C-PCM water in PySCF, 2 runs (3 to 15 atoms): 18 to 187 s each on 8 vCPUs (AMD EPYC).", "relaxation of the likeliest forms by B3LYP-D4 in C-PCM water, in PySCF, 3 runs (3 to 15 atoms): 17 to 230 s each on 4 vCPUs (AMD EPYC).", "vibrations by B3LYP-D4 in C-PCM water, in PySCF, 3 runs (3 to 15 atoms): 5 to 261 s each on 4 vCPUs (AMD EPYC).", "def2-TZVPD single points in PySCF, in four functionals in SMD water, and in ωB97M-V also in C-PCM and a vacuum, 10 runs (3 to 23 atoms): 11 to 895 s each on 4 vCPUs (AMD EPYC, Intel Xeon).", "def2-TZVPD single points in PySCF, in four functionals in SMD water, and in ωB97M-V also in C-PCM and a vacuum, 5 runs (26 to 35 atoms): 644 to 2,036 s each on 8 vCPUs (AMD EPYC, Intel Xeon).", "vibrations by B3LYP-D4 in C-PCM water, in PySCF, 3 runs (20 to 26 atoms): 371 to 896 s each on 16 vCPUs (AMD EPYC, Intel Xeon).", "a search for forms with more bound waters by a learned potential (OrbMol-v2, with a cheap continuum), with single points by B3LYP-D4 in C-PCM water in PySCF, 2 runs (26 to 35 atoms): 63 to 155 s each on 8 vCPUs (AMD EPYC).", "a search of outer waters by a learned potential (OrbMol-v2, with a cheap continuum), 8 runs (51 to 68 atoms): 573 to 1,304 s each on 32 vCPUs (AMD EPYC, Intel Xeon).", "relaxation with outer waters by B3LYP-D4 in C-PCM water, in PySCF, 8 runs (51 to 59 atoms): 490 to 1,127 s each on 16 vCPUs (AMD EPYC, Intel Xeon).", "a search of outer waters by a learned potential (OrbMol-v2, with a cheap continuum), with a closed-shell stand-in for the centre, 2 runs (59 to 68 atoms): 1,669 to 1,931 s each on 32 vCPUs (AMD EPYC).", "vibrations with outer waters by B3LYP-D4 in C-PCM water, in PySCF, 13 runs (51 to 68 atoms): 1,155 to 5,041 s each on 32 vCPUs (AMD EPYC, Intel Xeon).", "def2-TZVPD single points in PySCF, in three functionals in SMD water (59 atoms): 1,488 s on 32 vCPUs (AMD EPYC).", "a search by a learned potential (OrbMol-v2, with a cheap continuum), with single points and forces by B3LYP-D4 in C-PCM water in PySCF (15 atoms): 188 s on 8 vCPUs (AMD EPYC).", "def2-TZVPD single points in PySCF, in three functionals in SMD water, 6 runs (51 atoms): 824 to 1,253 s each on 16 vCPUs (AMD EPYC).", "relaxation of the likeliest forms by B3LYP-D4 in C-PCM water, in PySCF (35 atoms): 1,681 s on 16 vCPUs (AMD EPYC).", "vibrations by B3LYP-D4 in C-PCM water, in PySCF, 3 runs (32 to 35 atoms): 1,098 to 1,365 s each on 32 vCPUs (AMD EPYC).", "relaxation with outer waters by B3LYP-D4 in C-PCM water, in PySCF, 2 runs (68 atoms): 1,231 to 1,787 s each on 32 vCPUs (AMD EPYC, Intel Xeon).", "def2-TZVPD single points in PySCF, in three functionals in SMD water (68 atoms): 1,432 s on 60 vCPUs (Intel Xeon)."]}